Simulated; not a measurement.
{"material": "amorphous Si₅₀Ge₂₂Ti₂₂Ba₆ oxide", "nominal_atomic_percent": {"Ba": 2.04, "Ge": 7.48, "O": 65.99, "Si": 17.01, "Ti": 7.48}, "how_its_cells_were_made": "The learned potential PET-MAD-S 1.6 cooled 6 melts of about 100 atoms (starting temperature 3800 to 4400 K) at 83 to 98 K/ps, with its pressure corrected to DFT's, to 45% of their starting temperature, and then to 300 K in a few ps. VASP, in r²SCAN+rVV10 without spin, then relaxed each glass's atoms and volume at 0 K. Springs kept the hot anions from pairing. So fast a quench leaves more disorder than a real glass has, and the composition may really crystallise or unmix.", "cell": "Number 6 of 6. One cell's values scatter about the glass's.", "atoms_in_the_cell": {"Ba": 2, "Ge": 8, "O": 66, "Si": 17, "Ti": 7}, "structure": {"method": "A learned potential's quench, last relaxed in r²SCAN+rVV10 by our DFT code.", "cubic_cell_side_angstrom": 11.415, "positions_angstrom": {"Ba": [[10.04, 5.51, 5.93], [6.44, 11.21, 7.36]], "Ge": [[4.65, 3.24, 7.79], [1.51, 0.13, 5.71], [10.21, 11.18, 7.65], [10.68, 4.16, 2.22], [9.68, 10.41, 4.77], [8.62, 0.73, 10.36], [8.98, 5.21, 9.54], [11.15, 8.67, 2.69]], "O": [[4.03, 7.83, 10.79], [2.43, 8.48, 6.24], [3.08, 1.2, 10.47], [8.21, 10.5, 3.78], [4.99, 8.64, 4.04], [0.89, 10.94, 10.59], [10.3, 2.77, 5.65], [9.68, 8.12, 1.94], [8.16, 5.43, 7.99], [8.3, 1.98, 4.12], [5.16, 2.42, 0.06], [5.56, 5.97, 3.89], [2.93, 11.02, 6.62], [3.01, 10.04, 2.02], [3.01, 3.69, 8.18], [10.57, 8.92, 4.36], [4.4, 9.23, 7.9], [5.45, 0.0, 10.57], [1.34, 1.85, 6.01], [1.91, 11.26, 4.05], [7.34, 6.46, 1.61], [9.02, 10.58, 6.41], [4.3, 7.41, 2.05], [0.89, 4.76, 2.25], [10.13, 6.51, 9.44], [6.46, 9.28, 9.83], [0.09, 6.15, 0.23], [10.14, 1.36, 10.96], [2.62, 6.04, 0.76], [10.71, 2.69, 3.09], [9.96, 3.82, 0.69], [7.96, 6.94, 4.45], [7.51, 4.43, 5.01], [0.36, 10.17, 2.13], [8.69, 0.19, 8.72], [5.92, 9.48, 0.99], [7.58, 2.1, 10.69], [6.27, 6.26, 6.4], [1.96, 9.55, 8.64], [0.13, 10.68, 6.35], [6.97, 3.9, 1.19], [10.71, 9.92, 8.75], [5.24, 5.68, 0.26], [10.5, 0.47, 4.29], [1.13, 6.1, 6.16], [7.03, 1.37, 1.79], [5.76, 4.41, 8.46], [1.29, 5.99, 9.24], [9.83, 3.7, 9.57], [6.27, 0.91, 5.03], [4.98, 1.79, 8.77], [1.67, 0.89, 1.57], [3.34, 6.13, 7.14], [10.9, 1.4, 7.87], [7.55, 2.24, 7.03], [9.74, 5.42, 3.04], [6.04, 6.9, 8.85], [3.13, 6.73, 4.44], [0.95, 7.41, 2.45], [0.49, 8.3, 10.36], [0.72, 2.81, 10.85], [5.37, 11.18, 3.01], [0.37, 3.92, 7.39], [7.98, 10.82, 11.32], [5.07, 3.08, 6.14], [7.71, 5.5, 10.65]], "Si": [[4.48, 7.16, 3.67], [2.9, 9.56, 7.34], [6.79, 5.85, 4.92], [4.06, 6.74, 0.58], [4.66, 1.4, 10.33], [6.79, 5.36, 0.55], [6.52, 5.7, 7.89], [6.47, 10.27, 11.14], [0.18, 6.74, 10.14], [9.89, 1.97, 4.28], [1.76, 10.96, 2.48], [1.17, 6.14, 1.44], [2.53, 6.89, 5.95], [0.66, 9.7, 9.57], [10.53, 2.94, 10.85], [0.06, 2.46, 6.79], [6.7, 2.41, 0.63]], "Ti": [[8.65, 6.86, 2.73], [1.88, 5.06, 7.78], [5.06, 8.26, 9.34], [1.45, 1.12, 11.21], [7.04, 0.48, 3.46], [6.87, 2.65, 5.58], [4.76, 9.67, 2.45]]}}, "density": {"method": "The volume that VASP's r²SCAN+rVV10 gave after the learned potential's quench.", "known_error": "It was 4% from the measured density (root mean square) in 45 oxide glasses and dense films.", "g_per_cm3": 3.04}, "thermal_conductivity": {"method": "Calculated by the harmonic theory of Allen and Feldman, in r²SCAN+rVV10 without spin, by our plane-wave PAW DFT code. That relaxed the cell's atoms again at its volume, to 0.003 eV/Å, and found its force constants by perturbation theory, at 500 eV and Γ. They were interpolated to 4×4×4 wavevectors, with the long-ranged forces of the Born charges. A mode's diffusivity sums its couplings to the others by the heat flux, and we gave that sum's delta function a Gaussian's standard deviation of 1.3 meV, which is four spacings of the lower half of the modes. The modes have Bose–Einstein statistics, and the structure is frozen at every temperature. Anharmonicity, the long free paths of sound waves, any electrons' heat and a film's interfaces are left out.", "known_error": "It usually reads low, and it failed its check on films. For about 55 bulk oxide glasses at room temperature, it gave a median 0.8 of the measured value, and 0.65 to 1.1 for eight in ten. About a quarter of those were measured as diffusivities, which we multiplied by our own heat capacities. For 19 oxide and nitride films the median was 0.8 too, but that range was 0.5 to 1.6, and it predicted the changes between one laboratory's films no better than assuming none. In–Zn and In–Ga–Zn oxides read 0.45 to 0.75, and no oxide of Hf or Zr could be checked. Other temperatures are nearly unchecked, and the cold values can be much lower still, as Si₃N₄'s was at 100 K.", "at_300_k_w_per_m_k": 0.704, "along_x_y_and_z_at_300_k_w_per_m_k": [0.669, 0.683, 0.759], "by_temperature_w_per_m_k": {"100 K": 0.396, "150 K": 0.52, "200 K": 0.602, "250 K": 0.66, "300 K": 0.704, "400 K": 0.765, "500 K": 0.804, "600 K": 0.83}}, "dielectric_response": {"method": "Perturbation theory in r²SCAN+rVV10 by our DFT code, on a shifted 2×2×2 mesh, with the ions' part from the harmonic modes at Γ. One soft mode can dominate that part in a cell.", "known_error": "These weren't themselves checked against measurements. In 356 oxide cells both constants were a median 2% above those of a method in VASP, whose static constant erred by about 25% against measured oxides. That one was 1.6 to 1.8 times too high for five of nine films with much La or Zr, and only 0.4 to 0.6 of the four highest measured constants, those of Nb₂O₅, SrTa₂O₆, LaLuO₃ and a bismuth borate.", "electronic_dielectric_constant": 2.69, "static_dielectric_constant": 6.35, "mean_born_charges_e": {"Ba": 2.63, "Ge": 3.41, "O": -1.8, "Si": 3.46, "Ti": 3.87}}, "run_times": ["r²SCAN+rVV10 relaxation, perturbation theory with a field and Allen–Feldman sums in our DFT code (100 atoms): 483 s on 16 vCPUs (AMD EPYC)."]}